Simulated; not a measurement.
{"formula": "C6H16O4SSn", "space_group": "P-1", "property": "effective masses", "method": {"name": "r²SCAN+rVV10 without spin–orbit coupling or phonons, as the bare bands' conductivity masses, averaged over each edge's carriers at 300 K", "program": "The DFT code and BoltzTraP2 26.3.1", "known_error": "We have no test on bands as narrow as its holes', whose masses depend strongly on the functional, and whose real carriers often hop as small polarons, while in our tests the electrons' masses of 12 semiconductors were 8% off HSE06's."}, "notes": ["A carrier's mass is the harmonic mean over directions.", "The distance to the next band is the least at one k-point, among the states within 0.1 eV of the edge.", "A density-of-states mass gives the effective density of states at 300 K, and can lie under the conductivity mass where a band isn't parabolic.", "Coordinates of k are in the reciprocal axes of the conventional cell.", "The remaining notes are on the crystal's structure and ground state.", "The gap in r²SCAN+rVV10 is typically 20 to 30% too narrow, by our tests."], "caution": "Some of these results are doubtful; see the notes after them.", "structure": {"cell": {"a": 7.405, "b": 8.246, "c": 8.753, "alpha": 76.55, "beta": 89.25, "gamma": 88.69}, "sites": [["Sn", "2i", 0.0039, 0.2131, 0.4764], ["H", "2i", 0.0189, 0.8466, 0.8662], ["H", "2i", 0.025, 0.066, 0.8396], ["H", "2i", 0.2326, 0.4144, 0.0274], ["H", "2i", 0.2461, 0.7778, 0.3022], ["H", "2i", 0.25, 0.2232, 0.9664], ["H", "2i", 0.303, 0.6261, 0.4772], ["H", "2i", 0.2856, 0.1922, 0.2889], ["H", "2i", 0.2856, 0.3896, 0.3396], ["H", "2i", 0.3048, 0.9239, 0.9701], ["H", "2i", 0.342, 0.8417, 0.4658], ["H", "2i", 0.3588, 0.0537, 0.7831], ["H", "2i", 0.3458, 0.8343, 0.8077], ["H", "2i", 0.3636, 0.2073, 0.4777], ["H", "2i", 0.4506, 0.5445, 0.8142], ["H", "2i", 0.4633, 0.3585, 0.747], ["H", "2i", 0.4466, 0.6367, 0.0686], ["C", "2i", 0.0875, 0.9588, 0.8038], ["C", "2i", 0.2546, 0.7532, 0.4295], ["C", "2i", 0.262, 0.3584, 0.9281], ["C", "2i", 0.2681, 0.2563, 0.3841], ["C", "2i", 0.2866, 0.9424, 0.8434], ["C", "2i", 0.443, 0.4091, 0.8506], ["O", "2i", 0.062, 0.9795, 0.6384], ["O", "2i", 0.0916, 0.6104, 0.7552], ["O", "2i", 0.0866, 0.634, 0.1252], ["O", "2i", 0.122, 0.3603, 0.6559], ["S", "2i", 0.0805, 0.426, 0.7966]], "relaxed_in": "r²SCAN+rVV10", "starting_structure": "a measured one from the Crystallography Open Database"}, "values": {"electron_mass_mₑ": 0.91, "electron_masses_by_direction_mₑ": {"at 12° from the normal to the bc plane": 0.76, "at 17° from [011]": 0.99, "at 14° from [01−1]": 1.0}, "electron_density_of_states_mass_mₑ": 0.89, "effective_density_of_conduction_states_at_300_K_per_cm3": 2.1e+19, "conduction_bottom_at": "Γ", "distance_to_the_next_conduction_band_eV": 0.73, "hole_mass_mₑ": 5.4, "hole_masses_by_direction_mₑ": {"at 18° from b": 3.9, "at 24° from the normal to the bc plane": 6.3, "at 17° from the normal to the ab plane": 7.3}, "hole_density_of_states_mass_mₑ": 4.4, "effective_density_of_valence_states_at_300_K_per_cm3": 2.3e+20, "valence_top_at": "zone-boundary point k = (0, 0.5, 0)", "distance_to_the_next_valence_band_eV": 0.04}, "ground_state": {"method": "r²SCAN+rVV10", "program": "dft", "energy_above_hull_meV_per_atom": 148, "magnetic_order": "none"}, "notes_on_the_results": {"notes": ["HSE06 puts the valence top at zone-boundary point k = (0.5, 0.5, 0), so the holes' masses may differ from these."]}, "run_times": {"this_property": ["r²SCAN+rVV10 single point with band energies, 5 runs (56 atoms, 18 k-points): from 16 s (bands at 61 k-points) to 43 s (bands at 320 k-points) on 16 vCPUs (AMD EPYC), summing to 2.8 min.", "BoltzTraP2, band interpolation and Boltzmann transport (56 atoms, 5 bands, 481 irreducible k-points): 6 s on 4 vCPUs (AMD EPYC).", "Together these used 45 vCPU-minutes."]}}